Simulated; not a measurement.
{"formula": "Na2MnGaF8", "space_group": "Cmmm", "property": "relaxed structure and formation energy", "method": {"name": "r²SCAN+U (U = 1.7 eV on Mn)", "program": "dft", "known_error": "On oxides and halides with a U in our tests, it missed measured formation enthalpies by 0.03 eV per atom and volumes by 1% on average. Its competing phases and elements may have used any of our builds. Put on one zero, their energies agreed within 0.13 meV per atom in nine of ten, but about one magnetic run in fifty ended in another state."}, "notes": ["A learned potential took the relaxation's first steps, and DFT finished it. No distortion of lower symmetry was looked for, except any that an order of spins or orbitals brings, so the crystal may be unstable against one.", "The hull is built from a list of measured and predicted phases of these elements, in the same method. Most of those were relaxed by a learned potential and then loosely by DFT, which in a few left the potential's cell as it was.", "The energies of the metals with a U, and of O₂, F₂ and Cl₂, each have a shift that is fitted to measured formation enthalpies.", "In our tests on fluorides of Cr and Co, the method favoured the metal's higher valence by about 0.2 eV per metal atom, which bears on the energy above the hull.", "A label such as F1 counts that element's sites, in the structure's order.", "The formation energy is relative to bcc Na, Mn's fitted energy, α-Ga and F₂'s fitted energy.", "Our list of phases has no other structure of this formula, so none was compared.", "Its gap is called direct or indirect in the zone of the magnetic cell, which is twice as large as the crystal's primitive cell and folds its bands.", "In our tests on five chlorides and bromides, the gap in r²SCAN with a U was up to 1.5 eV too narrow. We have tested no fluoride, whose gap may be several eV too narrow.", "r²SCAN+U can choose the wrong magnetic order, or give one to a crystal that really has none."], "caution": "Some of these results are doubtful; see the notes after them.", "values": {"formation_energy_eV_per_atom": -2.928, "energy_above_hull_meV_per_atom": 29, "band_gap_eV": 2.35, "gap_is_direct": true, "least_direct_gap_eV": 2.35, "density_g_per_cm3": 3.56, "volume_Å3_per_atom": 12.55, "magnetic_order": "antiferromagnetic", "kind_of_order_is_decided_in_this_method": true, "net_moment_μB_per_formula_unit": 0.0, "dimensions_of_bonding": 3, "is_polar": false, "nearest_neighbours_Å": {"Mn–F": 1.81, "Ga–F": 1.82, "Na–F": 2.2}, "neighbours": {"Na": "6 F (2 at 2.20, 2 at 2.25 and 2 at 2.30 Å) [NaF₆ octahedron]", "Mn": "6 F (2 at 1.81 and 4 at 2.04 Å, the nearest two 180° apart) [MnF₆ octahedron, uneven bonds, angles 76 to 104°]", "Ga": "6 F (2 at 1.82 and 4 at 1.96 Å) [GaF₆ octahedron, angles 79 to 101°]", "F1": "1 Mn at 1.81 Å and 2 Na at 2.25 Å", "F2": "1 Ga at 1.82 Å and 2 Na at 2.20 Å", "F3": "1 Ga at 1.96 Å, 1 Mn at 2.04 Å (Ga–F–Mn 103°) and 1 Na at 2.30 Å"}, "shortest_distances_of_other_pairs_Å": {"Na–Na": 3.06, "Mn–Ga": 3.12, "Na–Ga": 3.73, "Na–Mn": 3.75}, "lowest_mixture_of_other_formulas": [{"formula": "NaGaF4", "space_group": "Pbcn", "share_of_atoms": 0.5, "formation_energy_eV_per_atom": -2.993, "structure_is_by_analogy": true}, {"formula": "NaMnF4", "space_group": "P2_1/c", "share_of_atoms": 0.5, "formation_energy_eV_per_atom": -2.92, "structure_is_from": "the Materials Project"}], "energy_above_that_mixture_meV_per_atom": 29}, "structure": {"cell": {"a": 6.791, "b": 7.1, "c": 6.246}, "sites": [["Na", "4k", 0, 0, 0.2547], ["Mn", "2b", 0.5, 0, 0], ["Ga", "2c", 0.5, 0, 0.5], ["F", "4g", 0.2341, 0, 0], ["F", "4h", 0.2318, 0, 0.5], ["F", "8n", 0, 0.3238, 0.2586]], "relaxed_in": "r²SCAN+U (U = 1.7 eV on Mn)", "before_relaxation": {"source": "a calculated one from the Alexandria database", "space_group": "Cmmm", "cell": {"a": 6.904, "b": 7.276, "c": 6.358}, "sites": [["Na", "4k", 0, 0, 0.255], ["Mn", "2b", 0.5, 0, 0], ["Ga", "2c", 0.5, 0, 0.5], ["F", "4g", 0.2333, 0, 0], ["F", "4h", 0.2326, 0, 0.5], ["F", "8n", 0, 0.3253, 0.2577]]}}, "notes_on_the_results": {"notes": ["The lowest orders that were compared lie within 1 meV per magnetic atom of each other, so in this method the crystal would order only below about 10 K, if at all, unless other pairs of spins couple more strongly.", "Through its 6 F, Na shares edges with 2 Na, and corners with 4 Mn and 4 Ga. Through its 6 F, Mn shares edges with 2 Ga, and corners with 8 Na. Through its 6 F, Ga shares edges with 2 Mn, and corners with 8 Na.", "Occupations of the d shells' natural orbitals, out of 1 for each spin, with U = 1.7 eV on Mn: Mn, majority 1.00, 0.99 × 3, 0.35 and minority 0.21, 0.12, 0.08 × 2, 0.03.", "The electrons with a U may settle in several states, and this is the lowest that a search found in this cell."]}, "run_times": {"relaxation_and_ground_state": ["The learned potential PET-OMat, first guess at the structure, which DFT may not use (12 atoms): 7 s on 4 vCPUs (Intel Xeon).", "r²SCAN+U single point, 14 runs (spin-polarised): from 7 s (12 atoms, 36 k-points, light settings) to 30 s (12 atoms, 256 k-points) on 4 vCPUs (Intel Xeon), summing to 3.4 min.", "r²SCAN+U single point (24 atoms, 128 k-points, spin-polarised): 62 s on 16 vCPUs (Intel Xeon).", "r²SCAN+U search for the lowest filling of the orbitals, 2 runs (spin-polarised, light settings): 8 s (24 atoms, 12 k-points) and 11 s (12 atoms, 3×3×3 k-mesh) on 4 vCPUs (Intel Xeon).", "r²SCAN+U relaxation (12 atoms, 72 k-points, spin-polarised, 7 steps): 17 s on 16 vCPUs (Intel Xeon).", "r²SCAN+U single point with band energies, 2 runs (24 atoms, 128 k-points, spin-polarised): 28 s (bands at 19 k-points) and 32 s (bands at 91 k-points) on 16 vCPUs (Intel Xeon).", "Together these used 52 vCPU-minutes."]}}